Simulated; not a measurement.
{"formula": "Hg3AsS4Cl", "space_group": "P6_3mc", "property": "the gap and the moments in a hybrid functional", "method": {"name": "a hybrid functional, starting from the crystal as relaxed in r²SCAN", "program": "dft", "settings": {"hybrid": "PBE0"}, "run_in": "PBE0", "as_run": ["The DFT code calculated the crystal as relaxed in r²SCAN, with no atom moved, in PBE0, which has 25% exact exchange at every range, with the rest of exchange and correlation from PBE."], "in_general": "Bands and any moments are made self-consistent in the hybrid from the ground state's magnetic order, with atoms held and without spin–orbit coupling. The less a crystal screens, the more exact exchange it needs. In our tests against 125 nonmagnetic solids' measured gaps, HSE06 was mostly nearer where PBE0 gave under 5 eV, which averaged 0.5 too wide. PBE0 was nearer above. Beyond 6.5 eV both fell short. The DFT code gives the levels and the moments, and our own scripts find the band edges among them."}, "notes": ["The DFT code calculated the crystal as relaxed in r²SCAN, with no atom moved, in PBE0, which has 25% exact exchange at every range, with the rest of exchange and correlation from PBE."], "values": {"band_gap_by_PBE0_in_eV": 3.01}, "structure": {"cell": {"a": 7.511, "c": 9.263}, "sites": [["Hg", "6c", 0.4967, 0.5033, 0], ["As", "2a", 0, 0, 0.0166], ["S", "2b", "1/3", "2/3", 0.1349], ["S", "6c", 0.1487, 0.8513, 0.3853], ["Cl", "2b", "1/3", "2/3", 0.7115]], "relaxed_in": "r²SCAN", "starting_structure": "a measured one from the Crystallography Open Database"}, "notes_on_the_results": {"notes": ["Band gap (PBE0): 3.01 eV, indirect, from K to a point near k = (0, 0, 0.2). The least direct gap is 3.41 eV, at a point near k = (0.03, 0.03, 0). r²SCAN's own gap is 1.75 eV, and its least direct gap is 2.13 eV. Here k is in the reciprocal axes of the conventional cell."]}, "run_times": {"this_calculation": ["PBE0 single point with band energies (18 atoms, 3×3×3 k-mesh, bands at 5 k-points): 60 s on 16 vCPUs (AMD EPYC)."]}}